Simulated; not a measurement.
{"material": "amorphous SiO₂/largely crystalline HfO₂ with an oxide layer of 75% Pb and 25% Sr", "family": "dipole layers between amorphous silica and largely crystalline hafnia", "design": {"dopant": "Pb", "codopant": "Sr", "share": 25}, "added_cations_1e14_per_cm2": {"Pb": 5.44, "Sr": 1.81}, "method": "Learned potentials made this structure. NEP89 quenched the two films, and PET-MAD relaxed them, and then, with every mass set to 25 u, melted the middle of the stack at 5000 K, held it at 3200 K for 4.5 ps, cooled it to 1400 K in 9 ps and then to 100 K, and relaxed it. r²SCAN at 500 eV (PAW, Γ point, dipole correction) then relaxed it for up to 12 steps, towards 0.12 eV/Å. Atoms tagged 0 stayed where the potentials put them, and those tagged 2 moved as one body. The undoped stacks' and crystalline oxides' values were calculated beforehand in the DFT code, with the same PAW files. A threshold shift is the vacuum step of a blank, which is the same stack with a layer of HfO₂, less this stack's.", "check_against_measurements": "This method missed its check: for six elements, differences between mean shifts were 0.32 V off, where 0.25 was allowed and predicting no change gives 0.44. That supports a large change's direction, and not its size. The other quantities are unchecked. No measured shift was compared for Pb. Measured with Sr alone, in other stacks: the most negative of five caps of unknown dose (Kirsch et al., Applied Physics Letters, 2008), whose shifts were 0.25 to 0.6 V in size (Sivasubramani et al., VLSI Symposium 2007).", "limits": "There is no silicon channel, gate metal or fixed charge, and the layer was put at the interface by hand. The potentials have no explicit long-range electrostatics. PET-MAD's energies favour large dipoles more than r²SCAN's do, so it probably exaggerates differences between layers. The slab's free faces can set its gap. The melt's height is fixed by an assumed volume for each oxide, which the added thickness mostly repeats.", "note": "This is one small glass. Its step scatters from glass to glass by 0.6 to 1.2 V, depending on the layer, so only the mean of many is a prediction. A state's shares are as the DFT code divides it among the atoms, and another division would give other shares.", "zero_of_the_shifts": "The blank only adds HfO₂ to HfO₂, which should shift nothing, yet its vacuum step lies 0.26 ± 0.05 V from that of the stack with no layer, for an unknown cause. So the zero of these shifts is unsure by about that much, and those from the blank were mostly more negative than the measured ones.", "threshold_shift_of_all_cells_V": {"mean": -1.01, "standard_error": 0.082, "cells": 128, "mean_from_the_stack_with_no_layer": -0.745}, "r2SCAN": {"vacuum_step_hafnia_less_silica_eV": -1.136, "slab_gap_eV": 3.032, "highest_filled_state_shares": {"O": 0.77, "Si": 0.01, "Hf": 0.03, "Pb": 0.19, "Sr": 0.0}, "lowest_empty_state_shares": {"O": 0.36, "Si": 0.02, "Hf": 0.01, "Pb": 0.61, "Sr": 0.0}, "threshold_shift_V": -0.456, "largest_force_left_eV_per_angstrom": 0.039, "dopants": {"Pb": {"effective_coordination_number": 3.33, "oxygen_bond_angstrom": 2.343, "share_of_its_oxygens_on_Si": 0.47, "share_of_its_oxygens_on_Hf": 0.59}, "Sr": {"effective_coordination_number": 4.88, "oxygen_bond_angstrom": 2.54, "share_of_its_oxygens_on_Si": 0.44, "share_of_its_oxygens_on_Hf": 0.67}}, "Si_O_Si_bridges": 43, "oxygens_on_one_Si": 10, "O_O_bonds": 0}, "structure_from_the_learned_potentials": {"cell_angstrom": [10.5, 10.5, 29.0], "elements": "O O O Si O Si O Si O O O Si Si O Si O Si O O Si O O O Si Si O O O Si Si O Si O Si O Si O Si O Si O O Si O Si O O O O Si O O O O O O O O O O Si O Si O Si O O O O O Si O O O O O Hf O Hf Hf Hf Hf O O O O Hf O O Hf O O Hf O O Hf O O Hf O O O Hf O O O O Hf O Hf Hf O O O Hf O Hf O Hf O Hf O O Hf O O O O O O O O O O Hf Hf O Hf O Hf O O Hf O Pb Sr Pb O O Pb Pb Pb Pb O O O Sr O O O", "tags": "0001011001011100000101101101110001101010100110110100101011000011010100011111211122112121222222122211211121212212221112121112222121121121221221121111111111111111", "positions_angstrom": [[5.747, 2.725, 7.421], [1.735, 3.892, 5.452], [0.318, 4.396, 7.599], [6.414, 2.926, 8.875], [6.294, 5.914, 7.281], [4.915, 2.382, 11.451], [1.915, 4.06, 9.754], [0.259, 4.372, 5.972], [9.318, 0.576, 5.191], [4.375, 7.127, 13.369], [5.131, 6.697, 5.185], [10.452, 8.34, 11.666], [0.704, 4.862, 9.104], [0.219, 3.696, 12.292], [8.843, 1.992, 5.851], [10.344, 5.91, 5.568], [7.461, 5.685, 8.383], [9.013, 8.357, 5.831], [1.593, 8.544, 7.555], [5.86, 10.082, 10.998], [6.5, 4.325, 5.23], [5.568, 9.091, 9.718], [5.014, 3.895, 14.554], [5.953, 2.95, 5.832], [1.503, 8.023, 9.102], [7.162, 2.246, 14.963], [3.918, 0.04, 8.418], [9.845, 4.606, 9.97], [7.877, 6.484, 11.356], [4.243, 8.953, 8.78], [9.634, 3.344, 5.361], [9.035, 6.769, 6.033], [1.346, 0.962, 8.223], [9.411, 3.971, 11.424], [4.859, 0.837, 10.885], [6.416, 5.857, 5.652], [0.57, 8.793, 10.193], [2.049, 9.017, 6.072], [7.204, 1.554, 9.186], [10.226, 0.905, 8.254], [7.254, 6.391, 9.835], [4.352, 7.884, 7.524], [3.193, 3.701, 6.181], [1.121, 6.462, 9.116], [5.758, 7.981, 13.304], [0.735, 9.336, 5.215], [3.038, 8.271, 9.688], [6.822, 7.092, 12.404], [9.304, 1.963, 7.42], [5.668, 2.439, 14.326], [8.743, 6.346, 7.605], [9.842, 10.011, 7.527], [8.292, 5.029, 11.962], [4.4, 3.028, 5.268], [7.464, 0.053, 11.179], [3.531, 5.275, 6.662], [5.433, 3.241, 10.131], [3.512, 2.905, 12.011], [7.236, 1.981, 5.516], [2.794, 10.474, 6.18], [9.833, 9.723, 5.927], [7.792, 6.409, 5.077], [8.245, 1.265, 10.381], [8.562, 2.545, 11.293], [3.943, 6.858, 6.288], [9.694, 0.844, 9.775], [7.516, 4.09, 8.7], [9.198, 7.405, 11.269], [2.828, 7.73, 5.474], [3.059, 2.506, 7.303], [2.815, 0.906, 7.532], [6.357, 8.516, 14.696], [7.989, 0.286, 18.163], [9.977, 9.417, 12.798], [9.452, 4.658, 16.821], [0.114, 7.56, 17.897], [0.524, 5.569, 23.492], [1.823, 7.518, 15.826], [0.501, 6.059, 16.461], [0.751, 1.289, 19.791], [2.275, 8.234, 22.388], [7.523, 5.57, 23.492], [6.092, 4.952, 16.849], [2.507, 0.285, 19.61], [7.524, 6.822, 21.909], [5.802, 8.123, 20.305], [9.273, 8.233, 22.39], [5.737, 2.807, 20.282], [7.521, 4.098, 22.104], [5.77, 2.982, 22.394], [0.522, 9.349, 22.105], [9.272, 4.422, 23.92], [7.524, 0.318, 23.498], [7.521, 1.572, 21.917], [5.634, 0.414, 19.283], [0.523, 0.317, 23.499], [5.778, 9.671, 23.92], [2.273, 4.42, 23.922], [2.295, 3.836, 18.263], [2.302, 2.829, 20.252], [7.526, 9.351, 22.101], [0.82, 5.134, 18.864], [7.505, 7.05, 19.75], [0.596, 2.592, 18.234], [5.768, 1.614, 23.871], [5.997, 5.704, 19.66], [2.271, 6.862, 23.86], [0.344, 6.853, 19.8], [5.773, 6.865, 23.862], [4.022, 5.57, 23.49], [9.448, 3.913, 18.652], [4.02, 4.097, 22.102], [9.271, 9.669, 23.923], [9.275, 1.612, 23.871], [0.535, 8.548, 14.526], [9.274, 8.104, 20.279], [4.172, 7.008, 19.659], [2.27, 1.61, 23.873], [9.247, 9.27, 17.732], [5.77, 4.424, 23.916], [4.052, 1.457, 19.819], [4.036, 2.682, 18.142], [4.707, 1.202, 14.829], [2.271, 2.98, 22.397], [0.523, 6.822, 21.907], [4.023, 6.822, 21.907], [2.276, 9.668, 23.918], [0.058, 10.23, 18.855], [9.275, 6.863, 23.864], [9.615, 9.46, 15.776], [2.223, 7.636, 20.157], [0.523, 1.57, 21.915], [8.989, 5.569, 19.698], [5.568, 9.342, 12.386], [9.271, 2.982, 22.396], [5.603, 4.129, 18.533], [4.02, 1.571, 21.915], [5.776, 8.234, 22.388], [7.503, 3.147, 18.449], [4.025, 0.317, 23.498], [4.028, 9.35, 22.104], [9.315, 2.399, 20.195], [7.358, 1.491, 19.632], [0.523, 4.097, 22.105], [2.903, 6.274, 11.914], [5.904, 9.47, 17.156], [2.57, 1.565, 14.525], [3.706, 5.205, 18.8], [7.678, 7.993, 18.001], [2.261, 9.183, 17.359], [4.215, 5.71, 15.61], [1.589, 2.331, 11.079], [7.706, 4.565, 15.223], [4.149, 8.031, 17.986], [2.018, 4.637, 16.441], [5.968, 2.301, 12.681], [7.917, 10.421, 13.956], [1.154, 7.619, 12.549], [10.076, 6.745, 14.918], [1.88, 10.024, 14.872]]}, "structure_after_r2SCAN": {"cell_angstrom": [10.5, 10.5, 29.0], "elements": "O O O Si O Si O Si O O O Si Si O Si O Si O O Si O O O Si Si O O O Si Si O Si O Si O Si O Si O Si O O Si O Si O O O O Si O O O O O O O O O O Si O Si O Si O O O O O Si O O O O O Hf O Hf Hf Hf Hf O O O O Hf O O Hf O O Hf O O Hf O O Hf O O O Hf O O O O Hf O Hf Hf O O O Hf O Hf O Hf O Hf O O Hf O O O O O O O O O O Hf Hf O Hf O Hf O O Hf O Pb Sr Pb O O Pb Pb Pb Pb O O O Sr O O O", "tags": "0001011001011100000101101101110001101010100110110100101011000011010100011111211122112121222222122211211121212212221112121112222121121121221221121111111111111111", "positions_angstrom": [[5.747, 2.725, 7.421], [1.735, 3.892, 5.452], [0.318, 4.396, 7.599], [6.412, 2.932, 8.871], [6.294, 5.914, 7.281], [4.936, 2.371, 11.408], [1.955, 4.047, 9.746], [0.259, 4.372, 5.972], [9.318, 0.576, 5.191], [4.597, 7.052, 13.278], [5.131, 6.697, 5.185], [10.566, 8.319, 11.519], [0.74, 4.847, 9.1], [0.219, 3.672, 12.301], [8.843, 1.992, 5.851], [10.344, 5.91, 5.568], [7.461, 5.685, 8.383], [9.013, 8.357, 5.831], [1.593, 8.544, 7.555], [5.878, 10.088, 10.947], [6.5, 4.325, 5.23], [5.62, 9.105, 9.651], [5.23, 3.854, 14.484], [5.953, 2.95, 5.832], [1.55, 8.005, 9.074], [7.394, 2.202, 14.77], [3.918, 0.04, 8.418], [9.882, 4.562, 9.953], [7.992, 6.509, 11.29], [4.269, 8.961, 8.764], [9.634, 3.344, 5.361], [9.035, 6.769, 6.033], [1.346, 0.962, 8.223], [9.432, 3.956, 11.41], [4.883, 0.844, 10.811], [6.416, 5.857, 5.652], [0.606, 8.858, 10.065], [2.049, 9.017, 6.072], [7.202, 1.562, 9.188], [10.226, 0.905, 8.254], [7.269, 6.41, 9.819], [4.352, 7.884, 7.524], [3.193, 3.701, 6.181], [1.161, 6.447, 9.119], [5.894, 8.033, 13.213], [0.735, 9.336, 5.215], [3.083, 8.249, 9.677], [7.04, 7.26, 12.326], [9.304, 1.963, 7.42], [5.872, 2.406, 14.22], [8.743, 6.346, 7.605], [9.842, 10.011, 7.527], [8.318, 5.039, 11.909], [4.4, 3.028, 5.268], [7.483, 0.034, 11.156], [3.531, 5.275, 6.662], [5.399, 3.264, 10.091], [3.537, 2.848, 12.02], [7.236, 1.981, 5.516], [2.794, 10.474, 6.18], [9.833, 9.723, 5.927], [7.792, 6.409, 5.077], [8.248, 1.268, 10.377], [8.568, 2.546, 11.285], [3.943, 6.858, 6.288], [9.696, 0.853, 9.77], [7.516, 4.09, 8.7], [9.378, 7.309, 11.12], [2.828, 7.73, 5.474], [3.059, 2.506, 7.303], [2.815, 0.906, 7.532], [6.524, 8.608, 14.565], [8.32, 0.162, 17.863], [10.108, 9.386, 12.642], [9.789, 4.534, 16.428], [0.458, 7.446, 17.538], [0.871, 5.463, 23.103], [2.137, 7.4, 15.447], [0.798, 5.96, 16.083], [1.102, 1.198, 19.407], [2.622, 8.128, 21.998], [7.87, 5.464, 23.103], [6.549, 5.018, 16.591], [2.869, 0.225, 19.158], [7.872, 6.716, 21.519], [6.147, 8.006, 19.909], [9.62, 8.127, 22.001], [6.085, 2.732, 19.902], [7.869, 3.992, 21.715], [6.118, 2.876, 22.005], [0.87, 9.243, 21.715], [9.619, 4.316, 23.53], [7.872, 0.212, 23.109], [7.868, 1.466, 21.527], [5.978, 0.333, 18.978], [0.871, 0.211, 23.109], [6.125, 9.565, 23.53], [2.62, 4.314, 23.532], [2.638, 3.735, 17.851], [2.65, 2.751, 19.86], [7.873, 9.245, 21.712], [1.166, 5.013, 18.478], [7.832, 6.888, 19.378], [0.945, 2.47, 17.828], [6.115, 1.508, 23.481], [6.306, 5.556, 19.365], [2.619, 6.756, 23.47], [0.681, 6.718, 19.424], [6.12, 6.759, 23.473], [4.369, 5.464, 23.101], [9.793, 3.788, 18.247], [4.367, 3.991, 21.713], [9.618, 9.563, 23.533], [9.622, 1.506, 23.481], [0.798, 8.524, 14.282], [9.604, 7.982, 19.88], [4.512, 6.872, 19.298], [2.618, 1.504, 23.484], [9.566, 9.139, 17.477], [6.118, 4.318, 23.527], [4.399, 1.398, 19.428], [4.397, 2.603, 17.741], [4.929, 1.164, 14.72], [2.618, 2.874, 22.008], [0.87, 6.716, 21.518], [4.371, 6.716, 21.518], [2.623, 9.562, 23.528], [0.398, 10.108, 18.569], [9.623, 6.757, 23.475], [9.901, 9.419, 15.541], [2.564, 7.513, 19.77], [0.87, 1.464, 21.526], [9.338, 5.438, 19.308], [5.486, 9.322, 12.286], [9.618, 2.876, 22.007], [5.964, 4.04, 18.146], [4.367, 1.465, 21.526], [6.123, 8.128, 21.999], [7.85, 3.028, 18.064], [4.373, 0.211, 23.108], [4.375, 9.244, 21.714], [9.67, 2.308, 19.815], [7.705, 1.411, 19.285], [0.87, 3.991, 21.716], [3.122, 6.296, 11.757], [6.217, 9.38, 16.95], [2.8, 1.581, 14.461], [4.055, 5.114, 18.349], [8.004, 7.853, 17.654], [2.579, 9.053, 17.057], [4.503, 5.77, 15.46], [1.597, 2.321, 11.075], [7.994, 4.552, 14.902], [4.475, 7.879, 17.625], [2.32, 4.533, 16.044], [6.062, 2.302, 12.557], [8.19, 10.444, 13.9], [1.342, 7.633, 12.317], [10.3, 6.724, 14.628], [2.13, 9.994, 14.608]]}, "run_times": ["melt and quench of 2 cells with the learned potential PET-MAD, 64 runs (160 atoms): 2,044 to 4,398 s each on 4 vCPUs (AMD EPYC, Intel Xeon).", "r²SCAN relaxation, 128 runs (160 atoms): 132 to 1,260 s each on 16 vCPUs (AMD EPYC, Intel Xeon).", "HSE06 single point, 4 runs (160 atoms): 402 to 963 s each on 16 vCPUs (AMD EPYC, Intel Xeon)."]}